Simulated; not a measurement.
{"formula": "C10H14N8O4S2", "space_group": "P2_1/c", "property": "point defect", "of": {"defect": "N vacancy", "site": ["N", "4e", 0.0445, 0.1614, 0.5999]}, "method": {"name": "r²SCAN+rVV10 supercell at one k-point, searched from several starting structures in PBEsol, corrected for its size, and set against HSE06's band edges", "program": "VASP 6.6.1, with our DFT code for the band edges and the permittivity, and pydefect 0.10.1 for the correction", "known_error": "Seven anion vacancies' levels were 0.6 eV from measured ones on average; formation energies were 0.5 eV off for Schottky and Frenkel pairs, nearly all in halides, and a like calculation of neutral oxygen vacancies was 0.8 eV off."}, "notes": ["Charges from +3 to −1 were calculated, in a supercell of 152 atoms whose images lie 12.1 Å apart. There, at one mean-value k-point, away from Γ, VASP relaxed 16 defect structures with PBEsol, and then, with r²SCAN+rVV10, the best at each charge that the defect held. A relaxation stops, often at its first step in the second functional, once it is predicted to gain under 4 meV more in the first or 8 meV in the second, and that gain is counted. One that runs out of steps may have up to 50 meV left. The size correction (after Kumagai and Oba) uses a static permittivity of 3.3 to 4.2 by axis. Of the four sites that N has, only three were calculated.", "The remaining notes are on the crystal's structure and ground state.", "In a crystal of molecules, the gap in r²SCAN+rVV10 was typically 35 to 45% narrower than by G₀W₀ in our tests."], "caution": "Some of these results are doubtful; see the notes after them.", "structure": {"cell": {"a": 6.108, "b": 11.164, "c": 10.744, "beta": 93.08}, "sites": [["C", "4e", 0.0303, 0.2206, 0.4942], ["C", "4e", 0.2488, 0.5987, 0.0081], ["C", "4e", 0.3207, 0.0551, 0.1563], ["C", "4e", 0.3888, 0.1596, 0.0785], ["C", "4e", 0.4537, 0.5379, 0.0511], ["H", "4e", 0.0957, 0.7135, 0.2518], ["H", "4e", 0.1479, 0.0076, 0.2939], ["H", "4e", 0.2748, 0.6925, 0.6913], ["H", "4e", 0.3835, 0.2433, 0.1304], ["H", "4e", 0.4209, 0.0169, 0.6326], ["H", "4e", 0.429, 0.1065, 0.4163], ["H", "4e", 0.4495, 0.6417, 0.4546], ["O", "4e", 0.1641, 0.0787, 0.2316], ["O", "4e", 0.4067, 0.5434, 0.6483], ["N", "4e", 0.0445, 0.1614, 0.5999], ["N", "4e", 0.1339, 0.5847, 0.9023], ["N", "4e", 0.151, 0.6839, 0.0765], ["N", "4e", 0.2246, 0.7201, 0.1957], ["S", "4e", 0.2074, 0.1726, 0.9388]], "relaxed_in": "r²SCAN+rVV10", "starting_structure": "a measured one from the Crystallography Open Database"}, "values": {"host_band_gap_eV": 4.99, "stable_charges": [1, 0, -1], "further_charges_may_be_stable": true, "transition_levels": [{"charges": "+1/0", "above_valence_band_eV": 1.52, "below_conduction_band_eV": 3.47}, {"charges": "0/-1", "above_valence_band_eV": 2.62, "below_conduction_band_eV": 2.36}], "formation_energy_with_fermi_level_at_valence_band_top_eV": {"+1": 1.24, "0": 2.75, "-1": 5.38}, "formation_energy_with_fermi_level_in_mid_gap_eV": 2.75, "growth_for_these_energies": {"chemical_potentials_from_elements_at_0_K_eV": {"N": -0.02}, "in_equilibrium_with": ["the phases into which the crystal would decompose, in its place", "elemental C", "elemental S", "solid C₃H₆N₆", "solid (NH₄)₂SO₄ from the Materials Project", "solid NH₄CH₂O₂N from the Materials Project"]}, "opposite_growth": {"chemical_potentials_from_elements_at_0_K_eV": {"N": 0.0}, "in_equilibrium_with": ["the phases into which the crystal would decompose, in its place", "elemental C", "solid C₃H₆N₆"], "adds_to_formation_energy_eV": 0.02}, "unpaired_electrons": {"+1": 0, "0": 1, "-1": 0}, "capture_of_a_carrier": {"charge_before": -1, "captures": "hole", "zero_phonon_line_eV": 2.63, "relaxation_energy_eV": 0.77, "mean_phonon_energy_meV": 90, "huang_rhys_factor": null, "classical_barrier_to_nonradiative_capture_eV": 1.11, "emission_peak_if_radiative_eV": 1.85, "emission_width_at_300_K_eV": 0.64}}, "ground_state": {"method": "r²SCAN+rVV10", "program": "our DFT code", "energy_above_hull_meV_per_atom": 243, "magnetic_order": "none"}, "notes_on_the_results": {"notes": ["Aligned by the mean electrostatic potential, HSE06's valence-band top lies 0.48 eV below r²SCAN+rVV10's, and its conduction-band bottom 0.51 eV above r²SCAN+rVV10's, whose gap is 4.00 eV with the supercell's settings. Unless it is said below, a deep level stays put while those edges move, so its depth changes by that edge's shift.", "At a charge of +1, its nearest C (at first 1.31 Å away) moves about 0.05 Å outwards, and its nearest N (at first 1.38 Å away) moves about 0.45 Å inwards. At a charge of 0, with one unpaired electron and 69% of the atoms' spin on two C, its nearest C (at first 1.31 Å away) moves about 0.25 Å inwards, and its nearest N (at first 1.38 Å away) moves about 0.35 Å inwards. At a charge of −1, its nearest C (at first 1.31 Å away) moves about 0.3 Å inwards, and its nearest N (at first 1.38 Å away) moves about 0.3 Å inwards.", "By these energies the crystal can't form from H₂, N₂ and O₂ at 1000 K and 1 bar (−0.71 eV for H, −1.03 eV for N and −1.10 eV for O), so, of the growths that its competing phases allow, the one that needs the least of those gases is taken, whether or not it is the best. These energies put the crystal 241 meV per atom above its competing phases of other formulas, so it is taken as level with them, which narrows the chemical potentials' range or fixes them.", "At a charge of −1 the defect can capture a hole from the valence-band top, which frees 2.63 eV. The atoms then move, by 4.3 amu^½ Å in mass-weighted distance, and give 0.77 eV to phonons, so the emission peaks at 1.85 eV. Of that relaxation, 0.16 eV is the correction for the cell's size, mostly for the ions' polarisation beyond it. The motion and its forces are only those within the cell. By the forces that set off that motion, the phonons' mean energy is 90 meV, and so the Huang–Rhys factor is 8.6. That makes the band 0.62 eV wide at half its height in the cold, and 0.64 eV at 300 K. The two states' parabolas cross 1.1 eV up, which is the classical barrier to capture without light. Any error in HSE06's gap passes into these energies. Stiff modes rule the phonons' mean energy, and far softer ones the atoms' motion, so that Huang–Rhys factor can't be trusted. The hole is taken from its band's edge, though by this method it first traps itself in this crystal, by 0.64 eV, which would lower the zero-phonon line by as much. In our tests in GaN, this method's emission peaks were 0.15 to 0.9 eV too low.", "It didn't settle on every site, so a lower one may have been missed.", "A separate search, for the crystal's doping limits, found this defect lower, with a formation energy at the valence-band top of 5.10 eV at a charge of −1, though perhaps on another site. So a stable charge or a level may be missing or wrong here.", "No growth is in equilibrium with so unstable a crystal. Its own atoms' chemical potentials are on average 0.24 eV higher than those that are used, and one element's may be many times that, which would shift the formation energies, but not the levels.", "HSE06 often makes so wide a gap too narrow, by a few tenths of an eV or, in the widest, by over 2 eV, so levels may lie further from one edge or both than is given, and one just inside the true gap may be missed. The edges' error also passes into the formation energies of charged states, and of those with a shallow or localised carrier.", "The remaining notes are on the crystal's structure and ground state.", "Its volume ends 6% smaller than in the measured structure from which it began. The calculation leaves out thermal and zero-point expansion."]}, "run_times": {"this_property": ["Our DFT code, r²SCAN single point, 2 runs (76 atoms): 15 s (16 k-points) and 33 s (54 k-points) on 16 vCPUs (Intel Xeon).", "Our DFT code, r²SCAN single point with band energies, 4 runs (76 atoms): from 27 s (16 k-points, bands at 26 k-points) to 85 s (16 k-points, bands at 64 k-points) on 16 vCPUs (Intel Xeon), summing to 3.3 min.", "Our DFT code, HSE06 single point with band energies (76 atoms, 12 k-points, bands at 2 k-points): 3.6 min on 32 vCPUs (Intel Xeon).", "Our DFT code, r²SCAN DFPT Γ-point phonons, permittivity and Born charges with their ground state (76 atoms, 16 k-points, further k-points of its own for the field's response): 3.4 min on 16 vCPUs (AMD EPYC).", "pydefect, finite-size charge corrections, 17 runs: 2 to 3 s each on 4 vCPUs, summing to 46 s.", "Its runs, timed or not, include those on the perfect crystal, and any on an element, but not those behind its hull of competing phases."]}}